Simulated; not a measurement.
{"film": "amorphous InGaZnO₄ (cooled at 270 K/ps)", "atoms_in_a_cell": {"In": 24, "Ga": 24, "Zn": 24, "O": 96}, "method": "Plane-wave PAW calculations in our DFT code, on periodic amorphous cells of about 72 metal atoms, which a learned potential quenched and r²SCAN relaxed. The other methods are single points there, and the nuclei are at rest. DD-PBE0 has 1/ε∞ of exact exchange, and HISS is a double range-separated hybrid. DD-RSH-CAM has Thomas and Fermi's range here, counting the d shells, which isn't fitted to ε(q) as the published method's is. In the gaps that share is 0.279 and that range 1.28 Å⁻¹, while for ε∞ DD-PBE0's share is 1.11 over r²SCAN's ε∞ of the cell. The structures are from the one k-point (¼, ¼, ¼), and the levels and masses from a 2×2×2 mesh that includes Γ. Permittivities are by perturbation theory, with the field on a shifted 2×2×2 mesh. The middle of the smooth cutoff is at 540 eV, or 510 in the hybrids and 570 in TASK, and the ageing's trials were at 330.", "film's_making": "The film is modelled by 8 cubic, periodic and stoichiometric cells of 168 atoms, with no surface and no hydrogen of their own. A learned potential cooled each from a melt, at 270 K/ps from 1,900 to 700 K, at no pressure. r²SCAN relaxed the cells to zero pressure, though a cube keeps a shear stress of about 1 GPa, and aged them: it put a vacancy (neutral, and +2) or a proton at each O, or a hydride beside each metal atom, relaxed, undid that and relaxed again, and kept any form that was over 0.04 eV lower with no O–O or metal–metal bond. A wider search can still find lower ones. A sputtered or ALD film isn't made so, and its structure may differ.", "definitions": "The gap is from the highest filled level to the lowest empty one. The former is a localised tail state, so it isn't a Tauc gap. An edge's zero is the electrostatic potential within 0.5 Å of the O nuclei, less the free atom's, as a mean. It depends on the PAW datasets, so only changes between films in one method mean anything. Those aren't band offsets, since the zero moves with O's neighbours, as a core level does. The mass is the mean of three at the conduction band's minimum, with no carriers. The ions' part is harmonic and at fixed strain, and one soft mode can raise it greatly, so a film's is its cells' median. A metal atom is bonded to each O within 2.65 Å for In, 2.4 for Ga and 2.5 for Zn. The number of atoms that a state is spread over is the inverse of the sum of their shares' squares. Bragg strength is the mean of the three largest |⟨exp(ik·r)⟩|², and crystal-like atoms are counted by Steinhardt's q₆, each for the more ordered of the cations and the anions. A cell that passed 0.35 or 25% was dropped.", "known_errors": "In one cell of InGaZnO₄, Γ alone gave gaps within 0.05 eV (1.1%) of this mesh's in r²SCAN, TASK, HSE06, PBE0, DD-RSH-CAM and G₀W₀, and finer meshes raised r²SCAN's ε∞ by 0.4%. G₀W₀'s gap there, at Γ, was 21% wider from HSE06 than from r²SCAN. Before any ageing, eight cells of InGaZnO₄ that were three times as large had mean gaps at Γ 11 ± 4% narrower in r²SCAN and 7 ± 2% in HSE06 than eight of this size (with standard errors). So the gap isn't converged in size, probably since a larger cell holds a deeper tail state. In r²SCAN those cells were 1.3 ± 0.8% denser, and their mean bonds 0.1 to 0.2% longer. For ten cells drawn at random across the films, r²SCAN in VASP (at 600 eV, with its own PAW datasets) gave gaps at Γ 1.2 to 2.7% narrower than our DFT code's, and pressures of 0.8 to 1.1 GPa, which our DFT code's stiffnesses turn into 0.8 to 1.2% more volume. With harder datasets, at 750 eV and Γ alone, one of them had −0.6 GPa.", "lab_check": "Against measured films, r²SCAN's densities of InGaZnO₄, In₂O₃ and Ga₂O₃ were 2.3% off and the peaks of six bond lengths 0.9% (root mean squares), within our bars of 5 and 2%. Ten measured gaps, of eight compositions from In:Ga:Zn 1:0:1 to Ga₂O₃, were compared with the nearest of ours. On average HSE06's were 21% too narrow, which misses our bar of 15%, r²SCAN's 56%, TASK's 25% and those of G₀W₀ on r²SCAN 6%, while HISS's were 8% too wide, DD-PBE0's 9% and DD-RSH-CAM's 34%. A measured gap is an extrapolated onset, which leaves out the tail states that set these. HSE06's changes with composition were off by 18% of the measured changes (0.14 eV), within our bar of 50%. With no bar set, for InGaZnO₄ and Ga₂O₃ the root of DD-PBE0's ε∞ was 3 to 5% under the refractive index at 620 to 980 nm, and that ε∞ with the ions' part was 1 and 10% over the static permittivity. The masses and edges weren't checked.", "cell": 5, "structure_in_r²SCAN": {"cube's_side_Å": 12.9055, "positions_Å": ["In 11.006 12.502 9.541", "In 10.421 8.667 5.498", "In 9.563 4.043 5.535", "In 2.001 4.155 2.893", "In 4.704 1.798 3.272", "In 10.126 3.318 9.232", "In 4.796 6.975 7.566", "In 11.130 5.101 11.836", "In 11.562 2.228 3.606", "In 8.667 11.726 6.955", "In 1.289 7.419 4.200", "In 3.680 6.311 0.802", "In 0.437 6.940 0.841", "In 6.065 3.992 5.434", "In 8.165 10.174 12.530", "In 9.580 0.458 1.550", "In 4.474 11.077 12.511", "In 2.920 11.863 3.968", "In 1.547 4.190 12.099", "In 4.704 6.520 3.941", "In 1.386 11.221 10.172", "In 6.514 8.636 1.975", "In 6.873 9.258 5.271", "In 10.229 7.688 0.297", "Ga 0.837 0.393 5.904", "Ga 6.890 11.697 9.878", "Ga 4.275 9.927 9.075", "Ga 0.445 1.362 8.722", "Ga 4.073 2.833 0.384", "Ga 3.585 9.489 5.713", "Ga 0.264 3.423 6.529", "Ga 1.688 0.851 11.802", "Ga 6.997 8.549 8.795", "Ga 1.436 1.241 1.972", "Ga 8.114 1.180 4.463", "Ga 11.947 5.862 5.847", "Ga 3.152 9.034 2.194", "Ga 3.369 0.193 8.326", "Ga 8.007 6.296 4.146", "Ga 6.843 3.703 2.440", "Ga 5.783 8.314 11.370", "Ga 6.228 0.550 12.482", "Ga 0.466 10.241 5.580", "Ga 8.379 5.349 10.694", "Ga 11.025 11.972 4.398", "Ga 6.487 1.207 7.651", "Ga 0.207 4.995 8.998", "Ga 4.782 2.239 10.245", "Zn 11.424 9.928 8.386", "Zn 6.441 11.995 2.601", "Zn 9.123 0.580 11.421", "Zn 2.975 4.175 8.743", "Zn 2.759 5.171 6.119", "Zn 1.385 11.346 0.725", "Zn 9.064 9.997 2.696", "Zn 11.160 6.864 8.561", "Zn 9.428 8.423 10.394", "Zn 5.082 5.239 11.199", "Zn 3.312 1.992 6.081", "Zn 6.700 3.772 8.953", "Zn 12.261 9.685 2.554", "Zn 11.795 1.913 0.025", "Zn 10.822 1.306 6.665", "Zn 7.788 3.196 12.363", "Zn 11.015 11.115 0.025", "Zn 8.445 6.347 7.468", "Zn 9.793 4.194 1.805", "Zn 10.725 6.679 3.083", "Zn 5.495 12.289 5.661", "Zn 12.774 8.110 10.566", "Zn 2.022 7.665 8.619", "Zn 2.671 8.668 11.784", "O 1.705 0.584 7.549", "O 9.242 7.746 4.052", "O 9.611 2.270 4.479", "O 12.736 11.934 5.206", "O 7.339 12.581 8.330", "O 7.902 1.267 12.764", "O 6.523 5.160 3.537", "O 8.009 4.052 1.156", "O 11.198 0.207 3.011", "O 7.936 5.376 5.849", "O 11.309 5.098 9.564", "O 8.656 7.836 8.626", "O 4.220 3.075 4.793", "O 4.701 4.053 9.620", "O 5.230 2.042 12.022", "O 6.555 7.629 3.986", "O 12.001 0.390 7.899", "O 3.009 2.309 1.970", "O 11.685 4.148 5.189", "O 5.599 12.287 11.107", "O 10.627 2.438 1.628", "O 0.687 9.431 3.967", "O 1.564 9.100 10.247", "O 12.742 3.049 8.378", "O 2.213 3.387 6.898", "O 7.227 0.326 5.882", "O 4.669 0.621 7.057", "O 12.099 7.136 4.571", "O 10.127 9.476 12.068", "O 12.137 7.032 12.044", "O 6.387 1.840 9.448", "O 9.389 6.653 11.428", "O 5.205 10.397 5.889", "O 9.893 11.114 8.479", "O 10.016 1.339 9.920", "O 3.291 1.482 9.579", "O 3.676 10.004 3.622", "O 5.513 2.745 1.619", "O 9.943 12.751 5.661", "O 0.346 6.901 9.032", "O 6.856 2.544 3.977", "O 5.196 6.860 12.274", "O 6.861 4.474 11.185", "O 8.351 4.875 8.878", "O 6.624 2.977 7.109", "O 12.612 1.836 5.654", "O 8.025 0.204 2.931", "O 0.261 5.236 7.062", "O 8.487 8.544 1.290", "O 1.895 7.674 2.228", "O 0.663 0.507 10.317", "O 2.153 7.006 12.453", "O 0.596 2.540 2.975", "O 7.462 8.924 10.831", "O 6.520 7.972 6.973", "O 3.529 8.798 7.783", "O 3.170 11.414 9.011", "O 10.488 6.651 6.743", "O 12.618 10.512 0.864", "O 12.312 10.954 9.873", "O 10.707 0.213 12.595", "O 1.597 5.364 4.569", "O 12.438 3.494 11.996", "O 4.293 9.490 10.932", "O 8.693 9.885 5.993", "O 10.705 10.226 3.825", "O 1.960 12.416 2.253", "O 1.605 4.492 10.057", "O 7.107 10.250 3.244", "O 11.712 7.914 1.890", "O 4.601 7.822 2.089", "O 2.356 0.711 4.906", "O 6.102 10.255 8.895", "O 3.234 7.757 5.131", "O 1.175 4.988 1.136", "O 9.262 11.257 1.161", "O 4.771 5.602 5.886", "O 0.555 0.896 0.390", "O 5.487 12.440 0.932", "O 2.588 2.352 12.151", "O 6.084 9.640 0.114", "O 9.900 2.884 7.242", "O 2.385 11.997 11.946", "O 11.153 8.452 9.554", "O 2.230 10.743 5.903", "O 3.773 5.238 2.601", "O 9.465 3.844 11.253", "O 2.946 9.903 0.580", "O 9.490 5.155 3.583", "O 5.635 7.434 9.515", "O 10.673 5.674 0.967", "O 8.275 11.735 11.082", "O 4.936 12.724 3.817", "O 3.767 4.531 12.588", "O 2.995 6.037 7.941", "O 12.074 9.431 6.608"], "greatest_shear_stress_from_being_held_cubic_GPa": 0.9}, "network_in_r²SCAN": {"percent_of_atoms_by_their_number_of_bonds": {"In": {"4": 4, "5": 58, "6": 38}, "Ga": {"4": 67, "5": 33}, "Zn": {"4": 88, "5": 12}, "O": {"2": 1, "3": 53, "4": 46}}, "bonds'_quartiles_Å": {"In–O": [2.095, 2.153, 2.207], "Ga–O": [1.842, 1.866, 1.913], "Zn–O": [1.944, 1.989, 2.053]}, "percent_of_linked_polyhedra_that_share": {"a corner": 82, "an edge": 18, "a face": 0}, "radius_of_a_cell's_widest_void_to_the_nuclei_Å": 2.5, "Bragg_strength": 0.17, "percent_of_crystal-like_atoms": 4, "mean_Bader_charges_e": {"In": 1.93, "Ga": 1.94, "Zn": 1.31, "O": -1.3}}, "edge_states_in_HSE06": {"highest_filled": {"atoms_that_it_is_spread_over": 10, "percent_on": {"In": 1, "Ga": 1, "Zn": 20, "O": 78}}, "lowest_empty": {"atoms_that_it_is_spread_over": 146, "percent_on": {"In": 23, "Ga": 12, "Zn": 14, "O": 50}}}, "warnings_on_these_values": ["permittivities: soft_polar_mode"], "values": {"gap, in eV": {"r²SCAN": 0.95, "TASK": 1.82, "HSE06": 2.09, "HISS": 2.93, "DD-PBE0": 3.06, "DD-RSH-CAM": 3.89, "G₀W₀ on r²SCAN": 2.62}, "valence edge against a reference at the O atoms, in eV": {"r²SCAN": -9.77, "TASK": -10.19, "HSE06": -10.63, "HISS": -11.58, "DD-PBE0": -11.25, "DD-RSH-CAM": -12.11}, "conduction edge against a reference at the O atoms, in eV": {"r²SCAN": -8.83, "TASK": -8.36, "HSE06": -8.54, "HISS": -8.66, "DD-PBE0": -8.19, "DD-RSH-CAM": -8.22}, "electron's effective mass, in m₀": {"r²SCAN": 0.235, "TASK": 0.293, "HSE06": 0.262}, "optical permittivity ε∞": {"r²SCAN": 4.06, "DD-PBE0": 3.63}, "ions' part of the static permittivity": {"r²SCAN": 9.1}, "density, in g/cm³": {"r²SCAN": 5.82}, "mean In–O bond, in Å": {"r²SCAN": 2.171}, "mean Ga–O bond, in Å": {"r²SCAN": 1.891}, "mean Zn–O bond, in Å": {"r²SCAN": 2.008}, "mean number of bonds of In": {"r²SCAN": 5.33}, "mean number of bonds of Ga": {"r²SCAN": 4.33}, "mean number of bonds of Zn": {"r²SCAN": 4.12}, "mean number of bonds of O": {"r²SCAN": 3.45}}, "ageing_in_r²SCAN": {"trials": 360, "of_which_lowered_the_cell": 0, "lower_forms_taken": 0, "each_cell's_fall_in_energy_eV": [0.0], "like_trials_afterwards_at_random_sites": 24, "falls_of_over_0.04_eV_in_those": []}, "note_on_the_runs": "A run of the ageing, or of its test, holds dozens to hundreds of relaxations, of which only the longest gives the steps and atoms below. A figure in a warning there is one run's.", "run_times": ["anneals by molecular dynamics, and relaxations with a learned potential, and not DFT, 2 runs (168 atoms): 137 to 301 s each on one shared H100.", "r²SCAN relaxation of the atoms and the volume, in our DFT code (168 atoms): 12 s on one H200.", "r²SCAN relaxations that age the cell, in our DFT code, 2 runs (167 atoms): 208 to 1,208 s each on one H200.", "permittivities by perturbation theory, in r²SCAN and then DD-PBE0, in our DFT code (168 atoms): 170 s on one H200.", "single points in r²SCAN, TASK, HSE06, HISS, DD-PBE0, DD-RSH-CAM, with the search for lower states, in our DFT code (168 atoms): 183 s on one H200.", "G₀W₀ on r²SCAN, in our DFT code (168 atoms): 39 s on one H200.", "effective masses by perturbation theory, in r²SCAN, TASK and HSE06, in our DFT code (168 atoms): 22 s on one H200.", "r²SCAN relaxations that test the cell's ageing, in our DFT code (167 atoms): 115 s on one H200."]}